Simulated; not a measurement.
{"formula": "Ti2AgIn3", "space_group": "P4/mmm", "property": "magnetic ground state among collinear orders", "method": {"name": "r²SCAN", "program": "dft", "known_error": "On metals with no moment on V to Ni or in an f shell in our tests, it told rightly whether a magnet has a net moment or is an antiferromagnet in 4 of 7, gave moments to 7 of 18 that have no magnetic order, and made weak magnets' moments several times too large. Its competing phases and elements may have used any of our builds. Put on one zero, their energies agreed within 0.13 meV per atom in nine of ten, but about one magnetic run in fifty ended in another state."}, "notes": ["The moments are spins alone, and a site's is that within a sphere whose radius is about 0.4 of its atom's shortest bond."], "caution": "Some of these results are doubtful; see the notes after them.", "values": {"magnetic_order": "antiferromagnetic", "kind_of_order_is_decided_in_this_method": false, "net_moment_μB_per_formula_unit": 0.0, "site_moments_μB": {"Ti": [0.61, -0.61]}, "list_of_orders": [{"order": "no moments", "energy_meV_per_magnetic_atom": 0}, {"order": "the ground state's order (spins opposed in all of the Ti–Ti pairs at 3.03 Å and all at 4.16 Å)", "energy_meV_per_magnetic_atom": 0.1}]}, "structure": {"cell": {"a": 3.024, "c": 12.648}, "sites": [["Ti", "2g", 0, 0, 0.3339], ["Ag", "1a", 0, 0, 0], ["In", "1d", 0.5, 0.5, 0.5], ["In", "2h", 0.5, 0.5, 0.169]], "relaxed_in": "r²SCAN", "starting_structure": "a calculated one from the Alexandria database"}, "ground_state": {"method": "r²SCAN", "program": "dft", "energy_above_hull_meV_per_atom": 43}, "notes_on_the_results": {"notes": ["By their coarse meshes of k-points, the list's energies can be several meV off.", "The magnetic order is undecided, since the lowest states are too close to rank with confidence. The values are for one of them. Spins are opposed in all of the Ti–Ti pairs at 3.02 Å and in all at 4.20 Å. Only some starts reach its moments, and DFT often gives such a metal moments that the real one lacks, so this one's may not be real.", "This is the lowest state found from 15 collinear starts. The list's distances and energies, per Ti, are from rougher runs with fewer k-points, on the structure relaxed from parallel spins. With the two compared states relaxed and with the full k-points, this state lies 2.1 meV per Ti below the state without moments."]}}